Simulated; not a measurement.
{"formula": "CdS", "space_group": "Fm-3m", "property": "point defect", "of": {"defect": "O on S's site"}, "method": {"name": "r²SCAN supercell at one k-point, searched from several starting structures in PBEsol, corrected for its size, and set against HSE06's band edges", "program": "VASP 6.6.1, with our DFT code for the band edges and the permittivity, and pydefect 0.10.1 for the correction"}, "notes": ["The remaining notes are on the crystal's structure and ground state.", "A real form can lie above another if it is made at high pressure or temperature. DFT can also misrank two forms, as r²SCAN puts rutile above anatase, and hcp Co above bcc."], "caution": "Some of these results are doubtful; see the notes after them.", "values": {"stable_charges": null, "transition_levels": null, "formation_energy_with_fermi_level_at_valence_band_top_eV": null, "formation_energy_with_fermi_level_in_mid_gap_eV": null}, "structure": {"cell": {"a": 5.453}, "sites": [["Cd", "4a", 0, 0, 0], ["S", "4b", 0.5, 0.5, 0.5]], "relaxed_in": "r²SCAN", "starting_structure": "a calculated one from the Materials Project"}, "ground_state": {"method": "r²SCAN", "program": "our DFT code", "energy_above_hull_meV_per_atom": 80, "magnetic_order": "none"}, "notes_on_the_results": {"notes": ["Charges from +2 to −2 were calculated, in a supercell of 54 atoms whose images lie 11.6 Å apart. There, at one mean-value k-point, away from Γ, VASP relaxed 18 defect structures with PBEsol, and then, with r²SCAN, the best at each charge that the defect held. A relaxation stops, often at its first step in the second functional, once it is predicted to gain under 4 meV more in the first or 8 meV in the second, and that gain is counted. One that runs out of steps may have up to 50 meV left. The size correction (after Kumagai and Oba) uses a static permittivity of 29.", "The band edges are HSE06's, by our DFT code, 1.2 eV apart. Aligned by the mean electrostatic potential, HSE06's valence-band top lies 0.37 eV below r²SCAN's, and its conduction-band bottom 0.14 eV above r²SCAN's, whose gap is 0.73 eV with the supercell's settings. Unless it is said below, a deep level stays put while those edges move, so its depth changes by that edge's shift.", "The defect's levels aren't settled, since not every starting structure settled in the search for a distortion that traps a hole there.", "What follows is what came out all the same, and none of it is settled. As the Fermi level rises through the gap, the defect's charge goes from +2 to 0. (+2/0) lies 0.38 eV above the valence-band top and 0.85 eV below the conduction-band bottom. It takes more than one electron at once, and there the charge +1 lies at most 0.38 eV higher (which is what a free hole adds to the charge of 0), so the size of any negative U isn't known.", "At a charge of 0, it has 4 Cd at 2.30 to 2.34 Å, where S had 6 Cd at 2.73 Å (of which 2 Cd are now 3.14 Å away), and lies 0.4 Å off the site. At a charge of +2, it has 1 S at 1.64 Å and 2 Cd at 2.33 to 2.41 Å, where S had 6 Cd at 2.73 Å (of which 4 Cd are now 3.96 to 5.47 Å away), and lies 3.0 Å off the site, and one S atom has moved 0.7 Å away from the defect's site.", "Formation energy, not settled: 0.81 eV with the Fermi level in mid-gap (0.04 eV at the valence-band top and 0.81 eV at the conduction-band bottom), under the conditions of growth that favour the defect most, with chemical potentials, counted from the elements at 0 K, of −2.70 eV for O and −1.46 eV for S, in equilibrium with solid Cd₄OS₃ from Alexandria.", "Not every starting structure settled in the search for a distortion that traps a hole at a charge of 0, so a lower state at a charge of +1 may have been missed.", "At a charge of +2 it has moved so far that it is really an interstitial beside a vacancy. An electron that might trap itself beside it wasn't sought. Only the nearest neighbours are listed, so longer bonds may be left out.", "The remaining notes are on the crystal's structure and ground state.", "The crystal lies 80 meV per atom above another structure of this formula, a measured one (COD 1011054) in space group P6_3mc.", "At its size, the gap in r²SCAN is typically 20 to 40% too narrow, by our tests, and can be under half the real one."], "on_the_method": {"known_error": "This sort of defect wasn't checked systematically, but donors' levels deeper than 0.1 eV were 0.4 eV from measured ones on average, and anion vacancies' 0.6 eV; formation energies were 0.5 eV off for Schottky and Frenkel pairs, nearly all in halides, and a like calculation of neutral oxygen vacancies was 0.8 eV off."}}, "run_times": {"this_property": ["Our DFT code, r²SCAN single point (2 atoms, 6×6×6 k-mesh): 4 s on 4 vCPUs (Intel Xeon Platinum 8259CL).", "Our DFT code, HSE06 single point with band energies (2 atoms, 7×7×7 k-mesh, bands at 3 k-points): 32 s on 16 vCPUs (AMD EPYC).", "Our DFT code, r²SCAN single point with band energies (2 atoms, 432 k-points, bands at 4 k-points): 4 s on 4 vCPUs (AMD EPYC).", "Our DFT code, r²SCAN DFPT Γ-point phonons, permittivity and Born charges with their ground state (2 atoms, 7×7×7 k-mesh, further k-points of its own for the field's response): 11 s on 4 vCPUs (AMD EPYC).", "pydefect, finite-size charge corrections, 17 runs: 2 to 3 s each on 4 vCPUs (AMD EPYC), summing to 38 s.", "Its runs, timed or not, include those on the perfect crystal, and any on an element, but not those behind its hull of competing phases."]}}